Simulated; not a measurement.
{"property": "capture of carriers at a defect's level", "host": "wurtzite GaN", "formula": "GaN", "space_group": "P6_3mc", "defect": "Be on a site of Ga next to Ca on a site of Ga", "symbol": "Be_Ga–Ca_Ga", "level": "(0/-1)", "series": ["Capture at the levels of Be_Ga–Ca_Ga in wurtzite GaN", "Capture at the (0/-1) level of Be_Ga in wurtzite GaN, alone and with a neighbouring defect", "Capture at the (0/-1) level of Ca_Ga in wurtzite GaN, alone and with a neighbouring defect"], "method": "Every value is calculated by DFT, and not measured, in our plane-wave PAW DFT code. Each is under its method's name: the screened hybrid HSE06; DD-r²SCAN, which is r²SCAN with a share of 1/ε∞ = 0.184 of unscreened exact exchange; the middle-range hybrid HISS; or plain r²SCAN, whose gap is too narrow. The cell has 156 sites, on r²SCAN's lattice, with one mean-value k-point and smooth cutoffs centred on 480 eV (HSE06 and HISS) and 510 eV (DD-r²SCAN and r²SCAN). Each charge's start came from a search of many sites, shapes and spins in r²SCAN and HSE06, on an earlier build. HSE06 relaxed those starts. To find two states that a downhill path joins, one charge's structure is then given the other charge and relaxed. Each method relaxed both states at those spins, and followed each along the line through the minima, with closed shells kept unpolarised. Lower electronic states were searched for at both minima's structures, and not at the other points. The points take a looser SCF tolerance than the default, which moved a test's energy by under 0.2 meV. Where the carrier leaves its orbital on the defect, the difference of the two curves is extended as a straight line. Levels have Kumagai and Oba's correction (Phys. Rev. B 89, 195205), and count from that method's own band edges. The ions beyond the cell are added, as a second vibration that a point charge displaces, to the relaxation energies, Huang–Rhys factors, light, barriers and cross-sections. Cross-sections follow Alkauskas, Yan and Van de Walle (Phys. Rev. B 90, 075202), on each method's anharmonic curves. All take HSE06's electron–phonon coupling with the bands within 26 meV of the edge, uncorrected for the cell's charge, and a point charge's Sommerfeld factor at HSE06's harmonic mean mass. That analysis is by our own code. There is no spin–orbit coupling, dispersion term, vibrational entropy or narrowing of the gap by vibrations.", "lab_check": {"result": "This kind missed most of the marks that were set before it was compared with measurements. Only its levels passed. The figures are HSE06's, mostly for Si, Ge and GaN, and no gate oxide or silicon nitride was checked.", "levels": "Passed in HSE06 and DD-r²SCAN, and missed in the other two. 55 of 57 were found, and missed by 0.13 eV on average (10% of the gap), and by up to 0.67. DD-r²SCAN's missed by 0.13, HISS's by 0.18 and r²SCAN's by 0.28. Differences within a host missed by 0.14 eV, which is 90% of their mean size, though those over 0.2 eV had the right sign in 93% of pairs. The only three in oxides (Ga₂O₃ and ZnO) were all about 0.4 eV too shallow (34 to 71% of their depth). HSE06's gaps of GaN and AlN are 8% too narrow, and the other hybrids' 5 to 16% too wide. Oxides' gaps may be further off.", "relaxation_energies": "Missed. 20 were too large by 0.17 eV on average (53% of the measured mean), as an offset and not a factor, and the other hybrids' were larger still. In GaN about 0.07 eV of that comes from how the measured ones are defined. Changes within a host were good to 28%, and those over 0.1 eV had the right sign in 96% of pairs. Ten phonon energies were 37% too low, largely as they leave out the ions beyond the cell.", "light": "Missed. All 16 energies were too low, by 0.45 eV on average (17%; DD-r²SCAN's missed by 12% and HISS's by 11%) and by up to 1.3 in ZnO, though changes over 0.2 eV within a host all had the right sign. Ten widths in GaN were within 11% on average, but their order was unreliable.", "cross_sections": "Missed badly. 30 of 44 got a value. The 16 that release under three times their relaxation energy were off by a median factor of 10, and by up to 10⁵. The other 14 were off by a median factor of about 6,000, and by up to 10¹⁰ or more, nearly all too low, as were all 7 at attractive centres.", "barriers": "Missed. The cross-sections' own had a value for only 11, which missed by 0.02 eV on average, or as much as their size. Of the 16 classical barriers on the curves, 8 were under 0.1 eV, and the rest were 0.12 to 2.3 eV. So a high barrier or a small cross-section here doesn't show that the real capture is slow."}, "known_error": "A random sample, of 69 levels of 25 defects, was repeated in HSE06 in a cell about twice as large, at one k-point. In gaps over 2 eV the levels moved by 0.3% of the gap on average, the relaxation energies by 1.5% of their mean and the barriers by 5% of theirs. In narrower gaps those were 1.3%, 7% and 27%, the last mostly in a few cases. Cross-sections typically moved under twofold, but at worst by over 10⁵ (in Ge). By the later, fuller set of those repeats, about one in nine distances between the minima, and one in seven Huang–Rhys factors, moved by 10% or more. Searching 26 crossings in all coordinates changed their barriers by about 20% of their mean, and lowered 5 by over 0.1 eV. In a small cell, VASP's HSE06 repeated 172 sums of the two relaxation energies to 0.3% of their mean in the wider gaps, and to 0.5% in the narrower. In one more it ended in another electronic state, and was 55% higher. A barrier that rests on an extended curve is rough. Searching 61 defects again, with three times the random moves, found a lower state at 7 of their 183 stable charges (4%).", "definitions": "Q is the mass-weighted distance along the straight line from the higher charge's minimum (x = 0) to the lower's (x = 1). A charge's relaxation energy is its energy at the other's structure above its own minimum. Its phonon energy is from the cell's curvature along Q about that minimum, and its Huang–Rhys factor counts the phonons in its relaxation. A barrier on the curves is the least classical energy at which the two states meet, with the carrier at its band's edge. Tunnelling or a crossing off the line can make a real activation energy far lower, and a repulsive centre's field adds to it. Marcus's is (released − λ)²/4λ, for the mean relaxation energy λ, where the two are within twofold. A capture is inverted if it releases more than the final charge's relaxation energy. Light's energies are vertical ones, between the level and that band's edge. They're given where they lie in the gap and both charges keep the carrier on the defect, and don't show that it glows. A width is at half height, for a Gaussian. It takes one vibration along the line for all those in the cell, and so is narrower than they would give wherever soft and stiff ones both take part. A cross-section is for direct capture by many phonons alone, into one final structure, and is the coefficient over √(3kT/m), with the density-of-states mass. It leaves out capture through excited or hydrogen-like states, other vibrations, Auger capture and light, so a real one can be far larger. The carrier is taken to be in its band, though many oxides trap holes by themselves. A host's atom between the sites, with an empty site beside it, has sometimes just swung aside by about 1 Å, with its bonds whole. A small v is a vacancy.", "notes_with_values_in_HSE06_unless_they_name_another_method": ["Some of these results are doubtful; see the notes after them."], "band_gap_eV": {"HSE06": 3.21, "DD-r²SCAN": 3.69, "HISS": 4.06, "r²SCAN": 2.36}, "level_above_valence_band_eV": {"HSE06": 0.84, "DD-r²SCAN": 0.8, "HISS": 1.06, "r²SCAN": 0.09}, "distance_between_the_minima_u½Å": {"HSE06": 5.04, "DD-r²SCAN": 5.08, "HISS": 5.34, "r²SCAN": 4.82}, "longest_move_of_an_atom_Å": {"HSE06": 0.76, "DD-r²SCAN": 0.76, "HISS": 0.8, "r²SCAN": 0.73}, "part_of_each_relaxation_energy_from_ions_beyond_the_cell_eV": 0.14, "states": [{"charge": 0, "net_spin_μB": 0, "structure_in_HSE06": "One Ca lies 0.36 Å from a 4-fold site of Ga, with 4 N at 2.23 to 2.42 Å. One Be lies on a 4-fold site of Ga, with 4 N at 1.72 to 1.75 Å. Those two atoms are 2.96 Å apart. Of the host's other atoms, these have drawn together: N–N from 3.18 to 1.56 Å. Of the host's other atoms, these have drawn apart: Ga–N from 1.95 to 3.02 Å.", "relaxation_is_a_rough_one_from_an_extended_curve_in": "HSE06, DD-r²SCAN, HISS and r²SCAN", "relaxation_energy_eV": {"HSE06": 1.53, "DD-r²SCAN": 1.43, "HISS": 2.19, "r²SCAN": 0.77}, "phonon_energy_meV": {"HSE06": 56, "DD-r²SCAN": 53, "HISS": 60, "r²SCAN": 49}, "Huang_Rhys_factor": {"HSE06": 26.0, "DD-r²SCAN": 26.0, "HISS": 36.0, "r²SCAN": 14.0}}, {"charge": -1, "net_spin_μB": 1, "structure_in_HSE06": "One Ca lies on a 4-fold site of Ga, with 4 N at 2.21 to 2.25 Å. One Be lies on a 4-fold site of Ga, with 4 N at 1.79 to 1.81 Å. Those two atoms are 3.14 Å apart.", "relaxation_is_a_rough_one_from_an_extended_curve_in": "r²SCAN", "relaxation_energy_eV": {"HSE06": 2.94, "DD-r²SCAN": 3.21, "HISS": 3.34, "r²SCAN": 3.13}, "phonon_energy_meV": {"HSE06": 56, "DD-r²SCAN": 57, "HISS": 59, "r²SCAN": 55}, "Huang_Rhys_factor": {"HSE06": 52.0, "DD-r²SCAN": 55.0, "HISS": 56.0, "r²SCAN": 56.0}}], "electron_capture": {"reaction": "Be_Ga–Ca_Ga(0) + e⁻ → Be_Ga–Ca_Ga(-1)", "centre": "neutral", "energy_released_eV": {"HSE06": 2.38, "DD-r²SCAN": 2.89, "HISS": 3.0, "r²SCAN": 2.28}, "barrier_rests_on_an_extended_curve_in": "HSE06 and DD-r²SCAN", "barrier_on_the_curves_eV": {"DD-r²SCAN": 0.09, "HISS": 0.08}, "Marcus's_barrier_eV": {"HSE06": 0.0, "HISS": 0.01}, "no_cross_section": "No usable electron–phonon coupling was obtained."}, "hole_capture": {"reaction": "Be_Ga–Ca_Ga(-1) + h⁺ → Be_Ga–Ca_Ga(0)", "centre": "attractive", "energy_released_eV": {"HSE06": 0.84, "DD-r²SCAN": 0.8, "HISS": 1.06, "r²SCAN": 0.09}, "barrier_rests_on_an_extended_curve_in": "r²SCAN", "Marcus's_barrier_eV": {"HSE06": 0.22, "HISS": 0.26}, "no_cross_section": "No usable electron–phonon coupling was obtained."}, "agreement_between_methods": {"the_level_lies": {"in the gap's lower half": "HSE06, DD-r²SCAN, HISS and r²SCAN"}, "the_lower_barrier_on_the_curves_is": {"the electron's": "HSE06, DD-r²SCAN, HISS and r²SCAN"}, "the_electron's_capture_is": {"not inverted": "HSE06, DD-r²SCAN, HISS and r²SCAN"}, "the_hole's_capture_is": {"not inverted": "HSE06, DD-r²SCAN, HISS and r²SCAN"}, "range_of_λ_among_the_hybrids_as_percent_of_its_mean": 22}, "atoms_in_HSE06": {"orbital_that_takes_the_carrier": "By Löwdin's projections at x = 0.43 and one k-point, which can make like atoms differ, it has 38% on N4 (mostly p), 28% on N1 (mostly p) and 9% on Ga1 (mostly p), and 3% on the half of the atoms that is furthest from the defect.", "bonds_and_near_distances_that_change_most_Å_from_0_to_-1": ["N4–N1 1.561 → 2.649", "Ga1–N1 3.020 → 1.943", "N4–Ca1 2.417 → 2.251", "Ga1–N10 1.879 → 1.960", "Ga1–N9 1.874 → 1.953", "Ga1–N8 1.868 → 1.944"], "columns": "atom | place at x = 0, in Å from the defect's middle | move to x = 1, in Å | moments at x = 0 and 1, in μB | Bader charges likewise", "nearest_atoms": ["Ca1 | -1.46 -0.14 -0.14 | -0.15 0.07 0.05 | 0.00 0.07 | 1.48 1.47", "Be1 | 1.46 0.14 0.14 | 0.06 -0.15 -0.10 | 0.00 0.01 | 1.70 1.72", "N1 | 2.22 -1.12 -0.75 | 0.72 0.21 0.14 | 0.00 0.08 | -1.26 -1.77", "N2 | 1.40 1.73 -0.58 | 0.00 -0.04 -0.01 | 0.00 0.00 | -1.84 -1.81", "N3 | 1.41 0.01 1.87 | 0.01 -0.04 -0.02 | 0.00 0.00 | -1.84 -1.81", "N4 | 0.66 -1.12 -0.76 | -0.36 0.04 0.04 | 0.00 0.68 | -1.28 -1.41", "N5 | -1.76 1.99 -0.69 | -0.01 0.05 -0.02 | 0.00 0.01 | -1.73 -1.74", "N6 | -1.76 -0.04 2.10 | -0.01 0.00 0.05 | 0.00 0.00 | -1.73 -1.74", "N7 | -3.48 -1.03 -0.68 | -0.05 -0.02 -0.01 | 0.00 0.00 | -1.74 -1.74", "Ga1 | 4.83 0.14 0.12 | -0.27 -0.16 -0.11 | 0.00 0.01 | 1.61 1.68", "N8 | 4.58 1.83 -0.64 | 0.01 -0.02 0.00 | 0.00 0.00 | -1.67 -1.69", "N9 | 4.59 -0.03 1.97 | 0.00 0.00 -0.01 | 0.00 0.00 | -1.67 -1.69", "N10 | 6.16 -0.95 -0.64 | 0.01 0.00 0.00 | 0.00 0.01 | -1.67 -1.69"]}, "curves_in_HSE06": {"columns": "x | Q in u½Å | the cell's energy in eV above its own minimum, of Be_Ga–Ca_Ga(0) | of Be_Ga–Ca_Ga(-1). Brackets mark a point that the curve leaves out, as one charge's electrons are changing their state there or before it, and a dash one that wasn't obtained.", "points": ["-0.38 | -1.89 | 2.681 | (5.725)", "-0.30 | -1.53 | 1.463 | (4.499)", "-0.22 | -1.11 | 0.634 | (3.647)", "-0.16 | -0.81 | 0.292 | (3.276)", "0.00 | 0.00 | 0.000 | (2.801)", "0.14 | 0.72 | 0.127 | (2.495)", "0.29 | 1.44 | 0.397 | 2.003", "0.43 | 2.16 | 0.705 | 1.425", "0.57 | 2.88 | 0.984 | 0.900", "0.71 | 3.60 | 1.173 | 0.466", "0.86 | 4.32 | 1.243 | 0.141", "1.00 | 5.04 | (1.289) | 0.000", "1.15 | 5.80 | (1.582) | 0.249", "1.23 | 6.18 | (1.960) | 0.639", "1.31 | 6.62 | (2.750) | 1.456", "1.39 | 7.02 | (3.933) | 2.669"]}, "host_crystal": {"primitive_cell_Å": ["3.1839 0.0000 0.0000", "-1.5920 2.7574 0.0000", "0.0000 0.0000 5.1846"], "supercell_matrix": [[3, -1, 1], [-2, -3, 2], [1, -2, -2]], "nearest_image_Å": 12.6, "means_over_directions_in_r²SCAN": {"optical_permittivity": 5.43, "static_permittivity": 9.95, "mean_longitudinal_optical_phonon_meV": 91}, "masses_of_one_band_and_valley_in_HSE06": {"electron": {"density_of_states": 0.2, "harmonic_mean": 0.2}, "hole": {"density_of_states": 1.4, "harmonic_mean": 0.51}}}, "notes_on_the_results": {"notes_with_values_in_HSE06_unless_they_name_another_method": ["In HSE06 the relaxation energy of Be_Ga–Ca_Ga(-1) is from a calculated point that the curves leave out, where the carrier has partly spread. The extended curve passes above it, at 3.49 eV, since the spreading lowers that point and the extension can overshoot, so the electron's barrier is rough.", "In HSE06 the curves leave out one or more points at or between the minima, from where the energy or slope breaks from their trend, so barriers beyond that are less sure.", "In HSE06, DD-r²SCAN, HISS and r²SCAN an atom moves by over 0.6 Å, so one straight vibration describes the change only roughly.", "In DD-r²SCAN the carrier changes its orbital on the defect between the minima. The curves keep to one orbital, so barriers beyond that change are less sure.", "In HISS the carrier moves to other atoms on the way to the conduction band, and the curves follow it. Its first orbital might give a lower barrier."]}, "run_times": ["HSE06 relaxation and search for lower electronic states in our DFT code, 3 runs (156 atoms): 19 to 33 s each on one H100.", "HSE06 in our DFT code: both charges' relaxations, the points of both curves, and the searches for lower electronic states (156 atoms): 225 s on one H100.", "HSE06 relaxation of the perfect supercell, and band edges in the primitive cell, in our DFT code (156 atoms): 19 s on one H200.", "HSE06 electron–phonon couplings with the band edges in our DFT code (156 atoms): 55 s on one H100.", "DD-r²SCAN in our DFT code: both charges' relaxations, the points of both curves, and the searches for lower electronic states (156 atoms): 280 s on one H100.", "DD-r²SCAN relaxation of the perfect supercell, and band edges in the primitive cell, in our DFT code (156 atoms): 17 s on one H200.", "HISS in our DFT code: both charges' relaxations, the points of both curves, and the searches for lower electronic states (156 atoms): 289 s on one H100.", "HISS relaxation of the perfect supercell, and band edges in the primitive cell, in our DFT code (156 atoms): 28 s on one H200.", "r²SCAN in our DFT code: both charges' relaxations, the points of both curves, and the searches for lower electronic states (156 atoms): 1,219 s on 32 vCPUs (AMD EPYC 9755).", "r²SCAN relaxation of the perfect supercell, and band edges in the primitive cell, in our DFT code (156 atoms): 12 s on one H200."]}